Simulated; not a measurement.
{"formula": "RbK2VO4", "space_group": "I-42m", "property": "band gap", "method": {"name": "HSE06, without phonons or spin–orbit coupling, but for the values that name the coupling", "program": "dft"}, "notes": ["Coordinates of k are in the reciprocal axes of the conventional cell."], "values": {"band_gap_eV": 5.44, "gap_type": "indirect", "valence_top_at": "zone-boundary point k = (0.5, 0.5, 0)", "conduction_bottom_at": "Γ", "least_direct_gap_eV": 5.55, "least_direct_gap_at": "Γ", "band_gap_with_spin_orbit_eV": 5.44}, "structure": {"cell": {"a": 6.447, "c": 7.368}, "sites": [["Rb", "2a", 0, 0, 0], ["K", "4d", 0, 0.5, 0.25], ["V", "2b", 0, 0, 0.5], ["O", "8i", 0.1551, 0.1551, 0.3674]], "relaxed_in": "r²SCAN", "starting_structure": "a calculated one from the Alexandria database"}, "ground_state": {"method": "r²SCAN", "program": "dft", "energy_above_hull_meV_per_atom": 38, "band_gap_eV": 4.27, "magnetic_order": "none"}, "notes_on_the_results": {"notes": ["Spin–orbit coupling doesn't change the gap in r²SCAN on this structure, and so is taken not to change HSE06's.", "The remaining notes are on the crystal's structure and ground state.", "Another structure of this formula, one from our own calculations in space group P2_1/m, lies 33 meV per atom below the crystal."], "on_the_method": {"known_error": "In our tests on 35 oxides of early transition metals to which it gave over 4 eV, HSE06's gap was always wider than the measured one, mostly an edge of absorption, by 1.0 eV on average."}}, "run_times": {"this_property": ["HSE06 single point with band energies (8 atoms, 32 k-points, bands at 1 k-point): 7 s on 16 vCPUs (Intel Xeon).", "r²SCAN+SOC single point with band energies (8 atoms, 75 k-points, with a search for the band edges over many further k-points): 35 s on 16 vCPUs (Intel Xeon).", "Together these used 11 vCPU-minutes.", "Of these, the runs added for a study of the band edges with spin–orbit coupling (methods run: r²SCAN+SOC) used 9.3 vCPU-minutes.", "A calculation may also rest on runs that weren't added for it."]}}